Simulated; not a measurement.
{"formula": "Sr6Nb2O11", "space_group": "P1", "property": "effective masses", "method": {"name": "r²SCAN without spin–orbit coupling or phonons, as the bare bands' conductivity masses, averaged over each edge's carriers at 300 K", "program": "The DFT code and BoltzTraP2 26.3.1", "known_error": "We have no test on bands as narrow as its holes', whose masses depend strongly on the functional, and whose real carriers often hop as small polarons, while in our tests the electrons' masses of 12 semiconductors were 8% off HSE06's."}, "notes": ["A carrier's mass is the harmonic mean over directions.", "The distance to the next band is the least at one k-point, among the states within 0.1 eV of the edge.", "A density-of-states mass gives the effective density of states at 300 K, and can lie under the conductivity mass where a band isn't parabolic.", "Values are capped at 50 mₑ. A heavier mass is only rough, and the interpolation's noise can make it far too light.", "Coordinates of k are in the reciprocal axes of the conventional cell.", "The remaining notes are on the crystal's structure and ground state.", "In a wide-gap oxide of Ti, V, Nb, Ta, Mo or W, the gap in r²SCAN is typically 0 to 15% below the measured edge of absorption, by our tests."], "values": {"electron_mass_mₑ": 2.1, "electron_masses_by_direction_mₑ": {"at 32° from c": 1.7, "at 28° from b": 2.1, "at 25° from the normal to the bc plane": 2.5}, "electron_density_of_states_mass_mₑ": 1.6, "effective_density_of_conduction_states_at_300_K_per_cm3": 5.2e+19, "conduction_bottom_at": "Γ", "distance_to_the_next_conduction_band_eV": 0.02, "hole_mass_mₑ": 8.8, "hole_masses_by_direction_mₑ": {"at 12° from a": 4.4, "at 13° from the normal to the ac plane": 8.8, "normal to the ab plane": "over 50"}, "hole_density_of_states_mass_mₑ": 10, "effective_density_of_valence_states_at_300_K_per_cm3": 7.9e+20, "valence_top_at": "zone-boundary point k = (0, 0.5, 0.5)", "distance_to_the_next_valence_band_eV": 0.0}, "structure": {"cell": {"a": 5.952, "b": 5.962, "c": 19.284, "alpha": 81.7, "beta": 82.42, "gamma": 60.09}, "sites": [["Sr", "1a", 0, 0, 0], ["Sr", "1a", 0.0257, 0.081, 0.8166], ["Sr", "1a", 0.177, 0.2625, 0.402], ["Sr", "1a", 0.2273, 0.3586, 0.2186], ["Sr", "1a", 0.3091, 0.3161, 0.0301], ["Sr", "1a", 0.3882, 0.4441, 0.689], ["Sr", "1a", 0.4734, 0.5877, 0.5004], ["Sr", "1a", 0.5252, 0.6342, 0.3178], ["Sr", "1a", 0.6641, 0.7178, 0.9011], ["Sr", "1a", 0.6924, 0.7954, 0.7183], ["Sr", "1a", 0.8271, 0.8905, 0.5292], ["Sr", "1a", 0.8774, 0.0428, 0.1888], ["Nb", "1a", 0.0281, 0.2454, 0.6093], ["Nb", "1a", 0.342, 0.3997, 0.8596], ["Nb", "1a", 0.6742, 0.6796, 0.1093], ["Nb", "1a", 0.8483, 0.9568, 0.359], ["O", "1a", 0.0065, 0.6797, 0.1093], ["O", "1a", 0.0528, 0.5182, 0.7954], ["O", "1a", 0.0836, 0.0691, 0.2964], ["O", "1a", 0.0968, 0.6719, 0.9236], ["O", "1a", 0.1479, 0.7031, 0.4167], ["O", "1a", 0.1601, 0.0632, 0.529], ["O", "1a", 0.1831, 0.4761, 0.5817], ["O", "1a", 0.2153, 0.1081, 0.6901], ["O", "1a", 0.2337, 0.1548, 0.9126], ["O", "1a", 0.4443, 0.6453, 0.802], ["O", "1a", 0.4863, 0.8041, 0.0288], ["O", "1a", 0.5194, 0.0392, 0.1369], ["O", "1a", 0.5411, 0.5553, 0.1898], ["O", "1a", 0.5443, 0.2005, 0.3047], ["O", "1a", 0.5903, 0.1199, 0.7984], ["O", "1a", 0.6244, 0.8425, 0.422], ["O", "1a", 0.6283, 0.2911, 0.9244], ["O", "1a", 0.6967, 0.5777, 0.6097], ["O", "1a", 0.7522, 0.2404, 0.4214], ["O", "1a", 0.7976, 0.0904, 0.6361], ["O", "1a", 0.9023, 0.32, 0.0817], ["O", "1a", 0.9294, 0.6883, 0.2941]], "relaxed_in": "r²SCAN", "starting_structure": "a calculated one from the Alexandria database"}, "ground_state": {"method": "r²SCAN", "program": "dft", "energy_above_hull_meV_per_atom": 0, "magnetic_order": "none"}, "notes_on_the_results": {"notes": ["Holes, whose edge lies at the zone-boundary point k = (0, 0.5, 0.5): 4.41 mₑ at 12° from a, 8.80 at 13° from the normal to the ac plane and 1300 normal to the ab plane, with a harmonic mean of 8.79. Their density-of-states mass, with all bands and valleys, is 9.96 mₑ. At the edge's own wavevector, the next band lies 0.05 eV lower. Among the states within 0.1 eV of the edge, that vertical distance falls to zero."]}, "run_times": {"this_property": ["r²SCAN single point with band energies, 5 runs (38 atoms, 16 k-points): from 42 s (bands at 58 k-points) to 3.1 min (bands at 320 k-points) on 16 vCPUs (AMD EPYC), summing to 10 min.", "BoltzTraP2, band interpolation and Boltzmann transport (38 atoms, 18 bands, 414 irreducible k-points): 7 s on 4 vCPUs (Intel Xeon).", "Together these used 2.7 vCPU-hours."]}}